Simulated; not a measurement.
{"formula": "Mg6Rh5Zn", "space_group": "Immm", "property": "optical response and colour of a metal", "method": {"name": "r²SCAN", "program": "dft", "known_error": "In our tests on 21 metals, its reflectance near 633 nm missed the measured one by 4 percentage points in the median, but by 19 to 28 in copper, TiN and AuAl₂, and in an earlier test by 38 in VN."}, "notes": ["The spectrum is that of independent particles, without local fields or spin–orbit coupling. The free electrons' damping isn't calculated, but taken as 0.1 eV. The transitions between bands are smeared by 0.1 eV, and their lifetimes, which would smooth peaks and dips, are left out.", "A reflectance is a flat surface's at normal incidence, and the colour is that of its mirror reflection in daylight. They and ε are means over polarisations. The film is free-standing and has that mean ε, and the sunlight is AM1.5G. The sphere is far smaller than the wavelength, and a value for a range is a mean over photon energy.", "The lowest plasmon is taken as the first energy at which ε₁ rises through zero with an ε₂ under 2, or under 5 if that zero is sharp. The strongest peak of energy loss can lie far higher. Over 8 eV ε₁ often grazes zero, so the plasmon can be many eV wide, and another zero could have counted. Its energy hasn't been tested against measurement."], "values": {"unscreened_plasma_energy_of_free_electrons_eV": 4.79, "least_unscreened_plasma_energy_over_polarisations_eV": 4.49, "polarisation_of_plasmon_and_onset": "none, as they are those of the mean ε", "lowest_plasmon_eV": 14.85, "interband_onset_eV": null, "reflectance_percent": {"450 nm": 56, "550 nm": 64, "633 nm": 65, "650 nm": 65}, "permittivity_at_633_nm": {"ε1": -10, "ε2": 19}, "interband_ε2": {"0.5 eV": 62, "0.75 eV": 34, "1 eV": 28, "1.25 eV": 30, "1.5 eV": 28, "2 eV": 18, "3 eV": 7.7, "5 eV": 5.4}, "plasmonic_quality_−ε1/ε2_at_633_nm": 0.53, "colour_CIELAB": {"L*": 84, "a*": -2, "b*": 7, "C*": 7}, "sunlight_absorbed_by_an_opaque_piece_percent": 35, "daylight_through_a_10_nm_film_percent": 28, "width_of_hyperbolic_range_eV": 0.0, "absorption_of_a_small_sphere_in_water_um2_per_um3": {"400 to 700 nm": 23, "700 to 1350 nm": 4.9}, "mean_interband_ε2_from_800_to_2500_nm": 33}, "structure": {"cell": {"a": 4.357, "b": 6.326, "c": 13.029}, "sites": [["Mg", "4g", 0, 0.2324, 0], ["Mg", "8l", 0, 0.2587, 0.328], ["Rh", "2b", 0, 0.5, 0.5], ["Rh", "4i", 0, 0, 0.1676], ["Rh", "4j", 0.5, 0, 0.3452], ["Zn", "2c", 0.5, 0.5, 0]], "relaxed_in": "r²SCAN", "starting_structure": "a calculated one from the Alexandria database"}, "ground_state": {"method": "r²SCAN", "program": "dft", "energy_above_hull_meV_per_atom": 0, "magnetic_order": "none"}, "notes_on_the_results": {"notes": ["The free electrons' plasma energy is 4.79 eV (5.0 along a, 4.9 along b and 4.5 along c). The mean ε₁ first rises through zero at 4.01 eV, but with an ε₂ of 7.0 that is too damped to count as a plasmon. The lowest zero that is sharp, or has little loss, is the plasmon at 14.85 eV.", "Up to 8 eV, the mean ε₂ of the transitions between bands has a local peak of 8.9 at 4.4 eV. It is already over 1 at 0.3 eV, the lowest energy that is looked at, so no onset is given. A clear window, in which it stays under 1 just above the plasmon, is looked for only where the plasmon lies under 5 eV.", "At 633 nm, depending on the polarisation, it reflects 66% along a, 66% along b and 63% along c, a contrast of 3 points.", "The absorption of a small sphere of it in water has no strong, clear peak between 0.5 and 5 eV, but rises to 98 μm² per μm³ by 5 eV. The sphere's plasmon needs ε₁ near −3.5 and a small ε₂.", "From 3.92 eV to 4.31 eV, ε₁ is negative for one polarisation and positive for another, and that is the widest of several such stretches. But to count as hyperbolic it has to be larger in size than ε₂ in both, and no such range is 0.05 eV wide. Within that stretch it comes nearest at 4.06 eV, where ε is 0.43 + 7.4i along a, −0.62 + 7.0i along b and 0.61 + 7.2i along c."]}, "run_times": {"this_property": ["r²SCAN single point with independent-particle optics (12 atoms, 320 k-points, 160-point k-mesh for the optics, 160 bands, k·p interpolation between the k-points): 2.4 min on 4 vCPUs (AMD EPYC)."]}}